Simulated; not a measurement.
{"film": "amorphous InGaZnO₄ (cooled at 3 K/ps)", "defect": "one added H", "method": "Plane-wave PAW DFT in VASP 6.6.1, with the potentials In_d, Ga_d_GW, Zn, O and H, at 450 eV, in a periodic amorphous cell of about 72 metal atoms, made self-consistent at the one k-point (¼, ¼, ¼). Each run begins with a rough one in PBEsol, which in a charged cell gives a BRMIX warning, as it starts from neutral atoms. Every run is a single point at a structure that r²SCAN relaxed in our DFT code, in a cell that a learned potential had quenched. A defect's structure is a minimum from a search about one site. It needn't be the lowest there, nor its charge the stable one. The cell has one defect for about 100 O, and a uniform background cancels any charge. Its O are matched to the perfect film's by the least movement, which also names any vacant site, and a distance from the defect is from the nearest of that site and its H. r²SCAN and LAK are meta-GGAs, and HSE06 is a screened hybrid. A shift is a core electron's binding energy, as XPS sees it, less its element's mean in the perfect cell. An initial-state shift has no hole, and is that of the depth of r²SCAN's 1s level, for the metals too. A shift with the hole comes from the cost in total energy of taking an electron from one atom's O 1s, In 3d, Ga 2p or Zn 2p shell and out of the cell, while the valence electrons relax, without spin, and the atoms and the other core electrons are held. That cost less the 1s level's depth is set against its mean over eight O, or two atoms of that metal, drawn at random from the perfect cell, and the difference is added to the initial-state shift. A defect's cell is aligned with the perfect one on the levels of the half of the atoms that lie furthest from the defect. The atoms described are any hydroxyl's O, the nearest metal to any H on metal and, where electrons are trapped, the nearby metal or pair of metals whose spheres gain most s electrons in r²SCAN. Beside an H, those must also match the metals that hold the electrons in our DFT code. If that leaves no O or no metal, the most changed one is added, which is that within 4 Å whose 1s level the defect moves most, up or down. In, Ga and Zn count as bonded to O within 2.65, 2.35 and 2.5 Å, and to H within 2.45, 2.2 and 2.25, and H to O within 1.3.", "film's_making": "The film is modelled by 8 cubic, periodic and stoichiometric cells of 168 atoms, with no surface and no hydrogen of their own. A learned potential cooled each from a melt, at 3 K/ps from 1,900 to 700 K, at no pressure. r²SCAN relaxed the cells to zero pressure, though a cube keeps a shear stress of about 1 GPa, and aged them: it put a vacancy (neutral, and +2) or a proton at each O, or a hydride beside each metal atom, relaxed, undid that and relaxed again, and kept any form that was over 0.04 eV lower with no O–O or metal–metal bond. A wider search can still find lower ones. A sputtered or ALD film isn't made so, and its structure may differ.", "known_errors": "An initial-state shift can have the wrong sign beside a defect: in our first 450 or so defects, r²SCAN's hole added 0.4 to 1.0 eV at a hydroxyl, and took 0.3 to 1.0 eV from a metal with trapped electrons, 0.2 ± 0.1 from a hydride's metal and 0.1 ± 0.2 from an O beside a vacancy. Beside a charged defect that was alone, with no free carriers, the shifts would be roughly 0.2 eV higher for each positive charge and lower for each negative one, which can be 100% of them, and that isn't added. The few drawn atoms leave the zero of the shifts with a hole unsure by about 0.04 eV, or 8% of a shift of 0.5 eV. In five defects' cells, a cutoff of 600 eV or four k-points moved r²SCAN's shifts by at most 0.01 eV, or 2% of their mean size. Between gases, such shifts were within about 5% of those of PySCF with all electrons, though each metal had only two or three gases. No larger cell was tried, and no second code has repeated a film.", "lab_check": "Against hydroxyls' measured O 1s shifts in eight crystalline hydroxides and oxyhydroxides, r²SCAN's were 14% (0.16 eV) off on average, mostly too small, which passes our bar of 25%. LAK's and HSE06's were 12% off. In amorphous InGaZnO₄, ZnGa₂O₄ and ZnAl₂O₄, seven separations of O 1s from a metal's line, less the same in that metal's own oxide, were 92% (0.23 eV) off in r²SCAN, which misses that bar, though the sources themselves scatter by 0.1 to 0.3 eV. The shifts of metal–metal bonds in GaSe and InSe had the right sign and were 33% too small, but are too few for a test. No shift at a vacancy or a hydride was checked.", "series": "XPS shifts: added H atoms in amorphous InGaZnO₄ (cooled at 3 K/ps)", "cell": {"name": "cell 4, site 88", "atoms_with_no_defect": "In24 Ga24 Zn24 O96", "side_Å": 12.76, "film's_density_g/cm³": 5.88}, "charge": "−1", "hydrogen_is": "H on metal", "atoms_within_4_Å_of_the_defect_or_described_below,_by_their_numbers_in_this_cell,_xyz_in_Å": "H 168: 0.00 0.00 0.00; Zn 62: 0.57 -1.19 -0.79; O 138: -0.67 -0.23 2.28; Ga 30: -0.56 2.37 -0.34; O 166: -2.26 1.34 -0.15; Ga 40: -2.35 -0.04 -1.36; O 84: 0.83 2.06 -1.56; O 136: -1.03 0.19 -2.63; O 130: 2.61 1.06 0.68; In 6: 0.96 1.09 2.55; O 89: -0.11 2.60 1.40; Ga 47: 2.42 1.27 -1.13; O 126: -2.44 -1.62 -0.47; O 88: 2.14 -0.35 -2.06; Zn 51: -2.27 0.81 1.77; O 134: 2.17 -2.11 0.18; O 100: -0.11 -2.44 -2.13; O 110: 2.40 -0.45 2.93; Ga 33: -0.75 -1.37 -3.56; In 4: 3.62 -0.81 1.18; In 9: -0.70 -1.95 3.35; In 11: -0.57 2.19 -3.29", "about_this_form": ["This form came from a search for H on metal, which usually isn't the lowest at this charge: in r²SCAN a hydroxyl beside a metal–metal bond is often lower.", "The film doesn't go back once this defect is undone, so its changes include a lasting rearrangement."], "atoms": [{"line": "O 1s of atom 88", "is": "the most changed O within 4 Å", "neighbours_(and_how_many_O_each_metal_has)": "Ga at 1.89 Å (4 O), In at 2.09 Å (6 O), Zn at 2.18 Å (3 O), In at 2.18 Å (6 O)", "from_the_defect_Å": 2.99, "in_the_perfect_film": "Ga at 1.84 Å (4 O), In at 2.06 Å (6 O), In at 2.12 Å (6 O)", "moved_from_there_Å": 0.09, "initial-state_shift_in_r²SCAN_eV": 0.53, "of_which_the_change_from_the_perfect_film_eV": 0.5, "shift_with_the_hole_eV": {"r²SCAN": 0.44, "LAK": 0.46, "HSE06": 0.47}}, {"line": "Zn 2p of atom 62", "is": "the nearest metal to an H on metal", "neighbours": "O at 1.96, 2.09 and 2.18 Å; H at 1.54 Å; nearest metal Ga at 3.07 Å", "from_the_defect_Å": 1.54, "in_the_perfect_film": "O at 2.00, 2.07, 2.09, 2.22 and 2.27 Å; nearest metal Ga at 2.74 Å", "moved_from_there_Å": 1.2, "initial-state_shift_in_r²SCAN_eV": 0.42, "of_which_the_change_from_the_perfect_film_eV": 0.04, "shift_with_the_hole_eV": {"r²SCAN": 0.05, "LAK": 0.05, "HSE06": -0.01}}], "other_atoms_within_4_Å": {"columns": "the atom (and its neighbours), its distance from the defect in Å, its initial-state shift in r²SCAN, and the change in that from the perfect film, in eV", "rows": ["O 138 (In2Zn) 2.39 -0.48 -0.36", "Ga 30 (4 O) 2.46 0.05 0.28", "O 166 (Ga2Zn2, was Ga2Zn) 2.63 0.61 0.43", "Ga 40 (4 O) 2.71 0.20 0.04", "O 84 (InGa2) 2.71 -0.40 0.05", "O 136 (InGa2) 2.83 0.24 0.11", "O 130 (In2GaZn) 2.89 -0.04 -0.10", "In 6 (6 O) 2.94 -0.20 -0.04", "O 89 (InGaZn) 2.95 -0.18 0.05", "Ga 47 (4 O) 2.96 0.14 0.18", "O 126 (In2Ga, was In2GaZn) 2.96 0.10 -0.47", "Zn 51 (4 O) 2.99 -0.01 -0.26", "O 134 (In2GaZn) 3.03 0.37 0.19", "O 100 (In2GaZn) 3.24 -0.05 -0.02", "O 110 (In2Zn2) 3.82 0.02 0.21", "Ga 33 (4 O) 3.89 0.17 0.12", "In 4 (6 O) 3.89 0.01 0.13", "In 9 (5 O) 3.94 0.33 -0.13", "In 11 (6 O) 3.99 0.27 0.01"]}, "initial-state_shifts_in_r²SCAN_of_the_cell's_96_O": {"mean_change_from_the_perfect_film_of_the_11_within_4_Å_eV": 0.05, "greatest_eV": {"here": 0.89, "at_the_same_sites_in_the_perfect_film": 0.93}, "number_over_+0.8_eV": {"here": 1, "at_the_same_sites_in_the_perfect_film": 2}}, "rough_addition_to_the_shifts_beside_the_defect_if_it_were_alone,_with_no_background_or_free_carriers,_as_a_point_charge_in_the_film's_calculated_static_permittivity_eV": -0.2, "mean_seconds_for_one_hole_on_16_vCPUs,_with_the_last_two_starting_from_r²SCAN's_orbitals": {"the start in PBEsol": 388, "r²SCAN": 524, "LAK": 482, "HSE06": 2499}, "run_times": ["r²SCAN ground state, with core levels and field gradients, in VASP, 2 runs (168 to 169 atoms): 634 to 926 s each on 16 vCPUs (AMD EPYC).", "single points with a core hole in r²SCAN, then LAK, then HSE06, in VASP, 2 runs (169 atoms): 2,928 to 4,859 s each on 16 vCPUs (AMD EPYC, Intel Xeon).", "LAK ground state, with core levels and field gradients, in VASP (169 atoms): 684 s on 16 vCPUs (AMD EPYC).", "HSE06 ground state, with core levels and field gradients, in VASP (169 atoms): 3,815 s on 16 vCPUs (AMD EPYC)."]}